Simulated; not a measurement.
{"formula": "V6FeIn", "space_group": "Pm-3", "property": "optical response and colour of a metal", "method": {"name": "r²SCAN", "program": "dft", "known_error": "In our tests on 21 metals, its reflectance near 633 nm missed the measured one by 4 percentage points in the median, but by 19 to 28 in copper, TiN and AuAl₂, and in an earlier test by 38 in VN."}, "notes": ["The spectrum is that of independent particles, without local fields or spin–orbit coupling. The free electrons' damping isn't calculated, but taken as 0.1 eV. The transitions between bands are smeared by 0.1 eV, and their lifetimes, which would smooth peaks and dips, are left out.", "A reflectance is a flat surface's at normal incidence, and the colour is that of its mirror reflection in daylight. They and ε are means over polarisations. The film is free-standing and has that mean ε, and the sunlight is AM1.5G. The sphere is far smaller than the wavelength, and a value for a range is a mean over photon energy.", "These are the figures of the magnetic order that is given, and can change much with that order. The plasma energy and colour can be far off if the moments are false.", "The lowest plasmon is taken as the first energy at which ε₁ rises through zero with an ε₂ under 2, or under 5 if that zero is sharp. The strongest peak of energy loss can lie far higher. Over 8 eV ε₁ often grazes zero, so the plasmon can be many eV wide, and another zero could have counted. Its energy hasn't been tested against measurement.", "The remaining notes are on the crystal's structure and ground state.", "r²SCAN puts the magnetic metals Cr, Fe and Co too low in energy beside many of their compounds, so one that has been made can seem unstable, most of all where that element is among its competing phases.", "r²SCAN can give a metal moments that are too large, or that the real one lacks, and can choose the wrong order."], "structure": {"cell": {"a": 4.808}, "sites": [["V", "6f", 0.2345, 0, 0.5], ["Fe", "1a", 0, 0, 0], ["In", "1b", 0.5, 0.5, 0.5]], "relaxed_in": "r²SCAN", "starting_structure": "a guess, made by putting other elements into a known structure and scaling its cell"}, "values": {"unscreened_plasma_energy_of_free_electrons_eV": 2.78, "lowest_plasmon_eV": 19.49, "interband_onset_eV": null, "reflectance_percent": {"450 nm": 58, "550 nm": 61, "633 nm": 65, "650 nm": 66}, "permittivity_at_633_nm": {"ε1": -8.5, "ε2": 27}, "interband_ε2": {"0.5 eV": 111, "0.75 eV": 77, "1 eV": 74, "1.25 eV": 50, "1.5 eV": 44, "2 eV": 26, "3 eV": 18, "5 eV": 7.7}, "plasmonic_quality_−ε1/ε2_at_633_nm": 0.31, "colour_CIELAB": {"L*": 83, "a*": 1, "b*": 3, "C*": 3}, "sunlight_absorbed_by_an_opaque_piece_percent": 34, "daylight_through_a_10_nm_film_percent": 17, "absorption_of_a_small_sphere_in_water_um2_per_um3": {"400 to 700 nm": 12, "700 to 1350 nm": 3.0}, "mean_interband_ε2_from_800_to_2500_nm": 67}, "ground_state": {"method": "r²SCAN", "program": "dft", "energy_above_hull_meV_per_atom": 109, "magnetic_order": "ferrimagnetic"}, "notes_on_the_results": {"notes": ["The mean ε₁ first rises through zero at 0.31 eV, but with an ε₂ of 179 that is too damped to count as a plasmon. The lowest zero that is sharp, or has little loss, is the plasmon at 19.49 eV.", "The mean ε₂ of the transitions between bands is already over 1 at 0.3 eV, the lowest energy that is looked at, so no onset is given. A clear window, in which it stays under 1 just above the plasmon, is looked for only where the plasmon lies under 5 eV.", "The absorption of a small sphere of it in water has no strong, clear peak between 0.5 and 5 eV, but rises to 58 μm² per μm³ by 5 eV. The sphere's plasmon needs ε₁ near −3.5 and a small ε₂."]}, "run_times": {"this_property": ["r²SCAN single point with independent-particle optics (8 atoms, 864 k-points, 125 bands, k·p interpolation between the k-points, spin-polarised): 95 s on 4 vCPUs (AMD EPYC)."]}}